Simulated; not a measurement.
{"formula": "Cs2TlHg2F7", "space_group": "I4/mmm", "property": "relaxed structure and formation energy", "method": {"name": "r²SCAN", "program": "our DFT code", "known_error": "On oxides and halides in our tests, it missed measured formation enthalpies by 0.07 eV per atom and volumes by 1% on average. Its competing phases and elements may have used any of our builds. Put on one zero, their energies agreed within 0.13 meV per atom in nine of ten, but about one magnetic run in fifty ended in another state."}, "notes": ["A learned potential took the relaxation's first steps, and DFT finished it. No distortion of lower symmetry was looked for, except any that an order of spins or orbitals brings, so the crystal may be unstable against one.", "The values with spin–orbit coupling rest on a further run, with no atom moved. All the others leave it out. In our tests on six compounds, our DFT code and VASP differed by 0.01 eV per atom on average in the coupling's effect on the formation energy.", "The hull is built from a list of measured and predicted phases of these elements, in the same method. Most of those were relaxed by a learned potential and then loosely by DFT, which in a few left the potential's cell as it was.", "Without spin–orbit coupling, which lowers free atoms of Tl, Pb, Bi and Po, the cohesive energy is too high.", "A label such as F1 counts that element's sites, in the structure's order.", "The formation energy is relative to bcc Cs, hcp Tl, solid Hg and F₂ molecules.", "Our list of phases has no other structure of this formula, so none was compared.", "Without spin–orbit coupling, the gap in r²SCAN of a halide of Tl or Pb is typically about 10% too narrow.", "With spin–orbit coupling a gap in r²SCAN is usually too narrow, so it needn't be nearer the real one than the gap without."], "structure": {"cell": {"a": 4.59, "c": 23.405}, "sites": [["Cs", "4e", 0, 0, 0.182], ["Tl", "2a", 0, 0, 0], ["Hg", "4e", 0, 0, 0.404], ["F", "2b", 0, 0, 0.5], ["F", "4e", 0, 0, 0.3077], ["F", "8g", 0, 0.5, 0.091]], "relaxed_in": "r²SCAN", "before_relaxation": {"source": "a calculated one from the Alexandria database", "space_group": "I4/mmm", "cell": {"a": 4.683, "c": 23.767}, "sites": [["Cs", "4e", 0, 0, 0.1825], ["Tl", "2a", 0, 0, 0], ["Hg", "4e", 0, 0, 0.4037], ["F", "2b", 0, 0, 0.5], ["F", "4e", 0, 0, 0.3074], ["F", "8g", 0, 0.5, 0.0922]]}}, "values": {"formation_energy_eV_per_atom": -2.117, "energy_above_hull_meV_per_atom": 55, "cohesive_energy_eV_per_atom": 2.99, "band_gap_eV": 2.34, "gap_is_direct": false, "least_direct_gap_eV": 3.57, "density_g_per_cm3": 6.76, "volume_Å3_per_atom": 20.55, "magnetic_order": "none", "formation_energy_with_spin_orbit_eV_per_atom": -2.091, "band_gap_with_spin_orbit_eV": 2.22, "least_direct_gap_with_spin_orbit_eV": 3.39, "dimensions_of_bonding": 3, "is_polar": false, "nearest_neighbours_Å": {"Hg–F": 2.25, "Cs–F": 2.94, "Tl–F": 3.13}, "neighbours": {"Cs": "9 F (1 at 2.94, 4 at 3.13 and 4 at 3.25 Å)", "Tl": "12 F (8 at 3.13 and 4 at 3.25 Å) [TlF₁₂ cuboctahedron]", "Hg": "6 F (2 at 2.25 and 4 at 2.30 Å) [HgF₆ octahedron]", "F1": "2 Hg at 2.25 Å (180° apart) and 4 Tl at 3.25 Å", "F2": "1 Hg at 2.25 Å and 5 Cs (1 at 2.94 and 4 at 3.25 Å)", "F3": "2 Hg at 2.30 Å (174° apart), 2 Tl at 3.13 Å and 2 Cs at 3.13 Å"}, "shortest_distances_of_other_pairs_Å": {"Cs–Hg": 3.82, "Tl–Hg": 3.95}, "lowest_mixture_of_other_formulas": [{"formula": "Cs2TlF5", "space_group": "C2/m", "share_of_atoms": 0.667, "formation_energy_eV_per_atom": -2.58, "structure_is_by_analogy": true}, {"formula": "HgF", "space_group": "I4/mmm", "share_of_atoms": 0.333, "formation_energy_eV_per_atom": -1.358, "structure_is_from": "the Materials Project"}], "energy_above_that_mixture_meV_per_atom": 55}, "notes_on_the_results": {"notes": ["Through its 12 F, Tl shares faces with 4 Tl and 8 Hg, and corners with 4 Tl. Through its 6 F, Hg shares faces with 4 Tl, and corners with 5 Hg (Hg–F–Hg 174 to 180°). That count leaves out Cs.", "No moments survive from a start with parallel spins.", "The band gap is indirect, from the zone-boundary point k = (0.5, 0.5, 0.5) to Γ. The least direct gap lies at the zone-boundary point k = (0.5, 0, 0.5). Here k is in the reciprocal axes of the conventional cell."]}, "run_times": {"relaxation_and_ground_state": ["The learned potential PET-MAD, first guess at the structure, which DFT may not use (12 atoms): 10 s on 4 vCPUs (AMD EPYC).", "Our DFT code, r²SCAN single point, 3 runs (12 atoms): from 8 s (25 k-points) to 15 s (49 k-points, spin-polarised) on 4 vCPUs (Intel Xeon), summing to 37 s.", "Our DFT code, r²SCAN relaxation (12 atoms, 49 k-points, 5 steps): 16 s on 4 vCPUs (Intel Xeon).", "Our DFT code, r²SCAN single point with band energies, 6 runs (12 atoms, 49 k-points): from 9 s (bands at 4 k-points) to 19 s (bands at 49 k-points) on 4 vCPUs (Intel Xeon), summing to 84 s.", "Our DFT code, r²SCAN+SOC single point with band energies, 2 runs (12 atoms, 25 k-points): 6 s (with a search for the band edges over many further k-points) and 8 s (bands at 9 k-points) on 16 vCPUs.", "Together these used 14 vCPU-minutes."]}}